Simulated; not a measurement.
{"material": "amorphous SiO₂/largely crystalline HfO₂ with an oxide layer of 50% Ca and 50% Mg", "family": "dipole layers between amorphous silica and largely crystalline hafnia", "design": {"dopant": "Mg", "codopant": "Ca", "share": 50}, "added_cations_1e14_per_cm2": {"Ca": 3.63, "Mg": 3.63}, "method": "Learned potentials made this structure. NEP89 quenched the two films, and PET-MAD relaxed them, and then, with every mass set to 25 u, melted the middle of the stack at 5000 K, held it at 3200 K for 4.5 ps, cooled it to 1400 K in 9 ps and then to 100 K, and relaxed it. r²SCAN at 500 eV (PAW, Γ point, dipole correction) then relaxed it for up to 12 steps, towards 0.12 eV/Å. Atoms tagged 0 stayed where the potentials put them, and those tagged 2 moved as one body. The undoped stacks' and crystalline oxides' values were calculated beforehand in the DFT code, with the same PAW files. A threshold shift is the vacuum step of a blank, which is the same stack with a layer of HfO₂, less this stack's.", "check_against_measurements": "This method missed its check: for six elements, differences between mean shifts were 0.32 V off, where 0.25 was allowed and predicting no change gives 0.44. That supports a large change's direction, and not its size. The other quantities are unchecked. No measured shift was compared for Ca.", "limits": "There is no silicon channel, gate metal or fixed charge, and the layer was put at the interface by hand. The potentials have no explicit long-range electrostatics. PET-MAD's energies favour large dipoles more than r²SCAN's do, so it probably exaggerates differences between layers. The slab's free faces can set its gap. The melt's height is fixed by an assumed volume for each oxide, which the added thickness mostly repeats.", "note": "This is one small glass. Its step scatters from glass to glass by 0.6 to 1.2 V, depending on the layer, so only the mean of many is a prediction. A state's shares are as the DFT code divides it among the atoms, and another division would give other shares.", "zero_of_the_shifts": "The blank only adds HfO₂ to HfO₂, which should shift nothing, yet its vacuum step lies 0.26 ± 0.05 V from that of the stack with no layer, for an unknown cause. So the zero of these shifts is unsure by about that much, and those from the blank were mostly more negative than the measured ones.", "threshold_shift_of_all_cells_V": {"mean": -0.598, "standard_error": 0.076, "cells": 128, "mean_from_the_stack_with_no_layer": -0.333}, "r2SCAN": {"vacuum_step_hafnia_less_silica_eV": -1.219, "slab_gap_eV": 3.913, "highest_filled_state_shares": {"Si": 0.0, "O": 0.96, "Hf": 0.04, "Ca": 0.0, "Mg": 0.0}, "lowest_empty_state_shares": {"Si": 0.01, "O": 0.52, "Hf": 0.41, "Ca": 0.04, "Mg": 0.02}, "threshold_shift_V": -0.698, "largest_force_left_eV_per_angstrom": 0.103, "dopants": {"Ca": {"effective_coordination_number": 4.33, "oxygen_bond_angstrom": 2.334, "share_of_its_oxygens_on_Si": 0.35, "share_of_its_oxygens_on_Hf": 0.71}, "Mg": {"effective_coordination_number": 3.98, "oxygen_bond_angstrom": 2.006, "share_of_its_oxygens_on_Si": 0.62, "share_of_its_oxygens_on_Hf": 0.54}}, "Si_O_Si_bridges": 41, "oxygens_on_one_Si": 14, "O_O_bonds": 0}, "structure_from_the_learned_potentials": {"cell_angstrom": [10.5, 10.5, 28.0], "elements": "Si Si O O Si O Si O O O O O Si O O O Si O O O O Si O O Si O O O O O Si O O O O O O Si O O Si O O O Si O O O O O O Si O Si O O O Si O Si Si O Si Si Si Si Si O Si O Si O O O O Hf O Hf O O Hf O O Hf Hf Hf O Hf Hf O Hf O O O O O O O O Hf Hf O O O Hf Hf O Hf O O O O O Hf O O Hf Hf O O O Hf O O O O O Hf O O O Hf Hf O O O O Hf Hf Hf O O O O O Ca Mg Mg Mg O O Ca O Ca O O O Mg Ca O", "tags": "1110110010101001010011110011100110001110111001110010000001111010000001102221222211111211211112222121222122122211211222111121112111222122112121211111111111111111", "positions_angstrom": [[0.296, 8.466, 10.55], [0.878, 4.073, 11.624], [9.467, 7.867, 9.825], [8.092, 8.083, 7.672], [0.244, 2.846, 8.987], [5.196, 6.992, 11.644], [3.524, 4.917, 7.698], [3.116, 3.634, 6.753], [1.214, 9.441, 9.577], [4.098, 6.416, 5.206], [4.762, 3.218, 11.568], [0.769, 2.7, 5.777], [7.444, 8.299, 16.237], [2.774, 8.664, 6.176], [2.64, 6.227, 7.339], [7.615, 1.376, 9.593], [5.498, 5.743, 5.838], [0.497, 4.09, 9.998], [1.29, 6.825, 5.25], [4.812, 10.078, 5.77], [3.561, 8.604, 10.448], [1.684, 6.235, 11.902], [1.27, 7.161, 10.683], [2.879, 0.609, 10.676], [6.309, 0.128, 5.964], [5.06, 5.32, 7.345], [4.292, 9.106, 12.982], [2.8, 7.094, 12.743], [3.596, 4.356, 9.226], [6.863, 2.955, 7.407], [2.055, 2.389, 6.733], [5.213, 2.209, 9.207], [3.11, 1.266, 13.45], [10.346, 6.828, 7.591], [1.585, 2.335, 8.291], [8.13, 5.674, 8.685], [7.858, 0.124, 14.075], [7.39, 1.34, 13.048], [8.591, 1.438, 11.993], [6.619, 6.899, 5.782], [8.674, 2.094, 10.536], [10.121, 1.701, 9.95], [7.694, 6.163, 11.248], [3.594, 10.123, 8.205], [2.75, 7.057, 5.945], [8.366, 3.69, 10.583], [6.062, 4.662, 9.862], [5.999, 0.732, 12.501], [6.418, 1.572, 5.205], [9.166, 7.465, 5.35], [0.304, 5.487, 12.447], [3.431, 10.082, 6.599], [10.021, 4.987, 5.84], [7.791, 7.989, 6.065], [2.642, 0.963, 6.235], [6.151, 4.342, 5.231], [6.517, 0.387, 7.549], [3.951, 7.986, 11.878], [10.433, 9.129, 11.989], [2.812, 9.873, 9.67], [4.844, 3.616, 9.996], [9.66, 3.036, 7.76], [7.587, 5.04, 10.087], [9.029, 7.041, 8.511], [10.364, 6.546, 5.98], [6.956, 3.012, 5.774], [6.589, 1.735, 8.435], [8.534, 3.008, 5.378], [9.867, 3.431, 6.185], [7.216, 2.659, 13.971], [6.661, 6.795, 12.341], [7.341, 9.453, 5.512], [5.983, 7.38, 22.789], [8.375, 9.128, 20.782], [3.176, 0.379, 22.736], [5.59, 3.869, 17.546], [5.654, 2.129, 20.978], [9.792, 0.375, 21.267], [5.982, 0.38, 22.789], [3.126, 9.13, 20.78], [0.171, 7.216, 17.198], [4.293, 2.103, 17.258], [1.866, 0.287, 18.194], [2.836, 2.088, 18.666], [0.404, 0.495, 16.584], [7.127, 9.128, 22.366], [4.193, 5.353, 17.09], [8.245, 2.14, 18.688], [4.541, 7.379, 21.262], [1.885, 3.872, 18.523], [3.124, 9.058, 18.672], [0.188, 10.364, 14.765], [10.146, 9.189, 17.308], [5.654, 5.628, 20.977], [3.125, 2.13, 20.78], [0.734, 0.376, 22.792], [3.125, 5.632, 20.78], [4.211, 7.337, 19.202], [8.424, 3.88, 22.741], [8.193, 5.507, 18.543], [1.879, 5.626, 22.367], [5.983, 3.88, 22.791], [0.404, 9.128, 20.979], [7.512, 9.907, 16.676], [7.128, 5.628, 22.367], [1.878, 2.127, 22.367], [7.046, 0.302, 18.936], [7.128, 2.128, 22.368], [0.733, 3.877, 22.795], [3.174, 3.879, 22.735], [9.552, 7.295, 19.091], [9.49, 5.591, 16.989], [8.375, 2.13, 20.783], [5.898, 9.59, 13.966], [0.6, 2.761, 12.4], [3.175, 7.379, 22.738], [9.791, 7.377, 21.267], [4.542, 3.88, 21.263], [4.273, 0.417, 19.184], [9.477, 3.842, 19.007], [6.808, 2.158, 17.122], [3.034, 5.666, 18.637], [0.403, 5.627, 20.98], [4.333, 3.703, 14.748], [1.819, 2.021, 16.206], [1.806, 7.449, 18.379], [0.402, 2.127, 20.982], [5.564, 0.357, 17.498], [4.314, 3.888, 19.182], [5.266, 0.57, 15.327], [0.735, 7.377, 22.792], [1.88, 9.126, 22.366], [9.791, 3.876, 21.268], [9.432, 1.879, 16.791], [8.424, 7.379, 22.742], [8.424, 0.378, 22.74], [6.971, 3.865, 19.032], [8.52, 9.323, 18.677], [4.542, 0.38, 21.264], [3.612, 1.925, 15.156], [5.653, 9.13, 20.976], [9.586, 0.518, 19.144], [8.375, 5.631, 20.782], [6.111, 8.127, 15.355], [8.758, 7.807, 15.36], [1.126, 0.667, 12.491], [5.645, 3.846, 13.269], [4.218, 1.321, 11.834], [9.32, 9.167, 13.742], [4.335, 9.315, 17.19], [6.459, 5.638, 13.484], [8.114, 5.569, 15.02], [7.19, 8.234, 12.895], [0.43, 3.86, 16.914], [6.977, 5.134, 16.858], [2.388, 4.791, 11.609], [1.456, 6.042, 16.168], [7.81, 1.389, 15.647], [3.45, 5.876, 15.083], [7.487, 7.656, 17.745]]}, "structure_after_r2SCAN": {"cell_angstrom": [10.5, 10.5, 28.0], "elements": "Si Si O O Si O Si O O O O O Si O O O Si O O O O Si O O Si O O O O O Si O O O O O O Si O O Si O O O Si O O O O O O Si O Si O O O Si O Si Si O Si Si Si Si Si O Si O Si O O O O Hf O Hf O O Hf O O Hf Hf Hf O Hf Hf O Hf O O O O O O O O Hf Hf O O O Hf Hf O Hf O O O O O Hf O O Hf Hf O O O Hf O O O O O Hf O O O Hf Hf O O O O Hf Hf Hf O O O O O Ca Mg Mg Mg O O Ca O Ca O O O Mg Ca O", "tags": "1110110010101001010011110011100110001110111001110010000001111010000001102221222211111211211112222121222122122211211222111121112111222122112121211111111111111111", "positions_angstrom": [[0.333, 8.411, 10.507], [0.814, 4.041, 11.659], [9.462, 7.853, 9.833], [8.092, 8.083, 7.672], [0.249, 2.845, 8.974], [5.1, 6.828, 11.605], [3.524, 4.917, 7.698], [3.116, 3.634, 6.753], [1.231, 9.356, 9.5], [4.098, 6.416, 5.206], [4.796, 3.201, 11.523], [0.769, 2.7, 5.777], [7.577, 8.116, 15.973], [2.774, 8.664, 6.176], [2.64, 6.227, 7.339], [7.628, 1.358, 9.561], [5.498, 5.743, 5.838], [0.464, 4.062, 10.027], [1.29, 6.825, 5.25], [4.812, 10.078, 5.77], [3.563, 8.551, 10.399], [1.654, 6.193, 11.9], [1.253, 7.06, 10.629], [2.865, 0.554, 10.646], [6.309, 0.128, 5.964], [5.06, 5.32, 7.345], [4.299, 9.02, 12.93], [2.747, 7.087, 12.713], [3.596, 4.357, 9.227], [6.863, 2.955, 7.407], [2.055, 2.389, 6.733], [5.194, 2.171, 9.188], [3.203, 1.291, 13.322], [10.346, 6.828, 7.591], [1.585, 2.335, 8.291], [8.13, 5.674, 8.685], [7.948, 0.022, 13.923], [7.455, 1.212, 12.89], [8.692, 1.276, 11.882], [6.619, 6.899, 5.782], [8.723, 2.033, 10.486], [10.165, 1.655, 9.892], [7.676, 6.058, 11.231], [3.594, 10.123, 8.205], [2.75, 7.057, 5.945], [8.388, 3.627, 10.576], [6.095, 4.589, 9.776], [6.063, 0.633, 12.33], [6.418, 1.572, 5.205], [9.166, 7.465, 5.35], [0.253, 5.479, 12.478], [3.431, 10.082, 6.599], [10.021, 4.987, 5.84], [7.791, 7.989, 6.065], [2.642, 0.963, 6.235], [6.151, 4.342, 5.231], [6.517, 0.387, 7.549], [3.921, 7.915, 11.827], [10.558, 9.089, 11.951], [2.808, 9.822, 9.639], [4.848, 3.595, 9.958], [9.66, 3.036, 7.76], [7.606, 4.969, 10.045], [9.029, 7.041, 8.511], [10.364, 6.546, 5.98], [6.956, 3.012, 5.774], [6.589, 1.735, 8.435], [8.534, 3.008, 5.378], [9.867, 3.431, 6.185], [7.356, 2.578, 13.754], [6.603, 6.722, 12.255], [7.341, 9.453, 5.512], [6.321, 7.309, 22.495], [8.714, 9.058, 20.488], [3.514, 0.308, 22.442], [5.931, 3.777, 17.25], [5.992, 2.059, 20.684], [10.131, 0.305, 20.973], [6.321, 0.309, 22.495], [3.464, 9.06, 20.486], [0.604, 7.165, 17.171], [4.61, 2.043, 17.026], [2.16, 0.195, 18.007], [3.149, 2.055, 18.414], [0.641, 0.452, 16.519], [7.465, 9.058, 22.072], [4.779, 5.398, 16.911], [8.539, 2.079, 18.401], [4.879, 7.309, 20.968], [2.215, 3.805, 18.327], [3.446, 9.018, 18.438], [0.343, 10.416, 14.655], [10.417, 9.037, 16.988], [5.992, 5.558, 20.683], [3.463, 2.06, 20.486], [1.072, 0.305, 22.498], [3.463, 5.562, 20.486], [4.566, 7.301, 18.897], [8.762, 3.809, 22.447], [8.553, 5.407, 18.186], [2.217, 5.556, 22.073], [6.321, 3.81, 22.497], [0.742, 9.057, 20.685], [7.689, 9.72, 16.447], [7.466, 5.558, 22.073], [2.217, 2.056, 22.073], [7.369, 0.232, 18.679], [7.466, 2.057, 22.074], [1.071, 3.806, 22.501], [3.512, 3.808, 22.441], [9.854, 7.198, 18.822], [9.934, 5.61, 16.641], [8.713, 2.06, 20.489], [5.96, 9.496, 13.82], [0.492, 2.763, 12.476], [3.513, 7.309, 22.444], [10.129, 7.306, 20.973], [4.88, 3.809, 20.969], [4.613, 0.333, 18.91], [9.821, 3.777, 18.682], [7.109, 2.026, 16.848], [3.38, 5.636, 18.29], [0.741, 5.556, 20.686], [4.589, 3.676, 14.692], [2.088, 1.954, 16.131], [2.081, 7.47, 18.449], [0.741, 2.057, 20.688], [5.844, 0.28, 17.23], [4.641, 3.793, 18.882], [5.426, 0.537, 15.1], [1.073, 7.306, 22.498], [2.218, 9.055, 22.072], [10.129, 3.806, 20.974], [9.713, 1.883, 16.564], [8.762, 7.309, 22.448], [8.763, 0.307, 22.446], [7.302, 3.806, 18.739], [8.756, 9.231, 18.371], [4.881, 0.31, 20.97], [3.823, 1.899, 15.007], [5.992, 9.059, 20.682], [9.918, 0.406, 18.75], [8.713, 5.56, 20.488], [6.166, 7.975, 15.19], [8.799, 7.724, 14.959], [1.208, 0.67, 12.469], [5.801, 3.775, 13.161], [4.284, 1.282, 11.705], [9.523, 9.182, 13.694], [4.568, 9.28, 16.876], [6.474, 5.62, 13.459], [8.54, 5.464, 14.613], [7.078, 8.202, 12.655], [0.784, 3.822, 16.704], [7.471, 4.894, 16.48], [2.329, 4.73, 11.643], [2.166, 5.954, 16.437], [8.177, 1.387, 15.378], [4.199, 6.026, 14.961], [7.768, 7.467, 17.469]]}, "run_times": ["melt and quench of 2 cells with the learned potential PET-MAD, 64 runs (160 atoms): 2,110 to 10,808 s each on 4 vCPUs (AMD EPYC, Intel Xeon).", "r²SCAN relaxation, 128 runs (160 atoms): 82 to 822 s each on 16 vCPUs (AMD EPYC, Intel Xeon).", "HSE06 single point, 4 runs (160 atoms): 378 to 899 s each on 16 vCPUs (AMD EPYC, Intel Xeon)."]}